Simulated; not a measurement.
{"formula": "ZrRuP", "space_group": "P-62m", "property": "Mössbauer parameters", "of": {"nucleus": "99Ru"}, "method": {"name": "r²SCAN", "program": "dft", "known_error": "In our tests its isomer shifts missed 11 measured ones by 0.06 mm/s on average, of a range of 1.9."}, "notes": ["The parameters are for atoms at rest. Velocities are for the γ ray of 89.4 keV. The coupling is eQVzz, for the excited level's tabulated quadrupole moment Q of +231 mb (Stone, IAEA, INDC(NDS)-0833, 2021).", "The isomer shift is against Ru metal, from the density at the nucleus by a straight line that is fitted to the measured shifts of 11 sites. Four of those are complex ions, which we calculated in salts of our own choice. We haven't compared this nucleus's calculated couplings with measured ones.", "The remaining notes are on the crystal's structure and ground state.", "A real form can lie above another if it is made at high pressure or temperature. DFT can also misrank two forms, as r²SCAN puts rutile above anatase, and hcp Co above bcc."], "caution": "The crystal's structure or ground state is in some doubt; see the notes after the results.", "values": {"sites": {"Ru": {"isomer_shift_mm_per_s": -0.41, "quadrupole_coupling_mm_per_s": -0.29, "Vzz_1e21_V_per_m2": -3.73, "asymmetry": 0.63, "Vzz_axis": "along c"}}}, "structure": {"cell": {"a": 6.443, "c": 3.811}, "sites": [["Zr", "3f", 0.4165, 0, 0], ["Ru", "3g", 0.7552, 0, 0.5], ["P", "1a", 0, 0, 0], ["P", "2d", "1/3", "2/3", 0.5]], "relaxed_in": "r²SCAN", "starting_structure": "a calculated one from the Materials Project"}, "ground_state": {"method": "r²SCAN", "program": "dft", "energy_above_hull_meV_per_atom": 17, "magnetic_order": "none"}, "notes_on_the_results": {"notes": ["By Löwdin's projections, Ru's d orbitals hold 7.46 electrons, and dxy + dx²−y² − (dxz + dyz)/2 − dz² is −0.24, with z along the axis of Vzz. These counts move charge from anions to cations, so they compare only between sites with like neighbours, and to about 0.03 electron. A positive imbalance makes Vzz more positive, but uneven p orbitals, which aren't counted, often outweigh it.", "The remaining notes are on the crystal's structure and ground state.", "The crystal lies 17 meV per atom above another structure of this formula, one from the Materials Project in space group Pnma."]}, "run_times": {"this_property": ["r²SCAN single point with electric field gradients (9 atoms, 3,549 k-points): 17 s on 16 vCPUs (AMD EPYC).", "r²SCAN single point with electric field gradients (9 atoms, 1,700 k-points): 31 s on 4 vCPUs (AMD EPYC).", "r²SCAN single point (9 atoms, 832 k-points): 23 s on 4 vCPUs (AMD EPYC).", "Together these used 8.1 vCPU-minutes."]}}